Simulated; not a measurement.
{"material": "amorphous SiO₂/largely crystalline HfO₂ with an oxide layer of 75% Tc and 25% Be", "family": "dipole layers between amorphous silica and largely crystalline hafnia", "design": {"dopant": "Be", "codopant": "Tc", "share": 75}, "added_cations_1e14_per_cm2": {"Be": 1.81, "Tc": 5.44}, "method": "Learned potentials made this structure. NEP89 quenched the two films, and PET-MAD relaxed them, and then, with every mass set to 25 u, melted the middle of the stack at 5000 K, held it at 3200 K for 4.5 ps, cooled it to 1400 K in 9 ps and then to 100 K, and relaxed it. r²SCAN at 500 eV (PAW, Γ point, dipole correction) then relaxed it for up to 12 steps, towards 0.12 eV/Å. Atoms tagged 0 stayed where the potentials put them, and those tagged 2 moved as one body. The undoped stacks' and crystalline oxides' values were calculated beforehand in the DFT code, with the same PAW files. A threshold shift is the vacuum step of a blank, which is the same stack with a layer of HfO₂, less this stack's. In trials with Tc alone, no chain of bonds joined the silica to the hafnia in 8 of 11 cells. The shift of such a cell is that of two separate faces with the oxide between them, and not of a bonded gate stack.", "check_against_measurements": "This method missed its check: for six elements, differences between mean shifts were 0.32 V off, where 0.25 was allowed and predicting no change gives 0.44. That supports a large change's direction, and not its size. The other quantities are unchecked. No measured shift was compared for Be. No measured shift was compared for Tc.", "limits": "There is no silicon channel, gate metal or fixed charge, and the layer was put at the interface by hand. The potentials have no explicit long-range electrostatics. PET-MAD's energies favour large dipoles more than r²SCAN's do, so it probably exaggerates differences between layers. The slab's free faces can set its gap. The melt's height is fixed by an assumed volume for each oxide, which the added thickness mostly repeats.", "note": "This is one small glass. Its step scatters from glass to glass by 0.6 to 1.2 V, depending on the layer, so only the mean of many is a prediction. A state's shares are as the DFT code divides it among the atoms, and another division would give other shares.", "zero_of_the_shifts": "The blank only adds HfO₂ to HfO₂, which should shift nothing, yet its vacuum step lies 0.26 ± 0.05 V from that of the stack with no layer, for an unknown cause. So the zero of these shifts is unsure by about that much, and those from the blank were mostly more negative than the measured ones.", "r2SCAN": {"vacuum_step_hafnia_less_silica_eV": -2.613, "slab_gap_eV": 1.521, "highest_filled_state_shares": {"O": 0.97, "Si": 0.03, "Hf": 0.0, "Tc": 0.0, "Be": 0.0}, "lowest_empty_state_shares": {"O": 0.47, "Si": 0.0, "Hf": 0.02, "Tc": 0.5, "Be": 0.0}, "threshold_shift_V": 0.918, "largest_force_left_eV_per_angstrom": 0.097, "dopants": {"Be": {"effective_coordination_number": 2.87, "oxygen_bond_angstrom": 1.547, "share_of_its_oxygens_on_Si": 0.0, "share_of_its_oxygens_on_Hf": 0.83}, "Tc": {"effective_coordination_number": 3.95, "oxygen_bond_angstrom": 1.72, "share_of_its_oxygens_on_Si": 0.0, "share_of_its_oxygens_on_Hf": 0.38}}, "Si_O_Si_bridges": 48, "oxygens_on_one_Si": 0, "O_O_bonds": 0}, "structure_from_the_learned_potentials": {"cell_angstrom": [10.5, 10.5, 31.0], "elements": "O O O O O Si Si O O O O O O O Si O O Si O O O Si Si Si Si O O Si O O O Si O Si O O O O O O O Si O O O Si O Si O O Si Si O O Si O Si O O Si Si O O O Si O Si O O Si O Si O O O O Hf Hf O Hf Hf O O O O O O O O Hf O O Hf Hf O Hf O Hf Hf O O O Hf O Hf Hf O Hf O Hf O O O O Hf O Hf Hf O Hf O Hf O Hf O O O O O O O O O O O O O O O Hf Hf Hf O O Tc Tc O O O Tc O O O O O Be O Tc O O O Tc O O Tc O O O O O O O O O Be", "tags": "0001000011000001111000010111010011111001001001101011111011010011100111102112122122111112222121222111112112221121221212221112111222121122212121121111111111111111111111111111111", "positions_angstrom": [[8.595, 2.858, 5.098], [7.49, 2.323, 7.409], [4.572, 2.184, 7.693], [4.388, 6.343, 11.927], [8.938, 7.068, 8.35], [7.246, 3.088, 6.0], [4.482, 1.883, 6.104], [7.182, 4.684, 6.282], [7.839, 2.999, 11.593], [4.918, 0.042, 9.209], [0.291, 10.341, 7.763], [3.583, 8.041, 5.647], [9.866, 8.601, 6.057], [5.073, 6.066, 6.211], [10.054, 2.414, 5.701], [9.993, 4.62, 11.436], [1.888, 5.564, 11.943], [4.883, 1.659, 9.168], [3.723, 2.135, 10.193], [5.875, 2.416, 5.42], [7.478, 7.368, 6.248], [3.532, 6.531, 6.251], [8.811, 2.454, 8.331], [4.509, 7.954, 11.708], [6.568, 6.095, 6.785], [8.81, 3.752, 9.248], [2.488, 10.034, 10.261], [3.901, 2.168, 11.814], [2.935, 6.519, 7.771], [3.402, 4.952, 9.866], [10.207, 0.818, 5.363], [3.209, 9.513, 6.234], [3.669, 3.719, 12.241], [10.148, 8.814, 11.554], [0.832, 9.679, 12.278], [2.873, 1.03, 12.406], [9.024, 1.154, 9.252], [2.65, 5.409, 5.437], [6.499, 6.269, 8.406], [6.284, 2.192, 9.765], [4.184, 0.282, 5.859], [2.167, 3.931, 5.978], [0.973, 5.713, 9.476], [8.343, 9.506, 7.876], [10.048, 2.59, 7.311], [7.679, 6.782, 9.407], [5.444, 1.818, 12.212], [9.527, 10.202, 8.773], [7.816, 5.656, 10.576], [0.786, 3.398, 5.275], [3.38, 5.136, 11.497], [2.375, 10.048, 11.89], [9.992, 9.381, 10.051], [4.3, 8.179, 10.087], [0.561, 5.79, 11.063], [2.064, 4.099, 7.612], [3.699, 9.484, 9.331], [3.346, 8.851, 12.427], [1.741, 9.798, 5.639], [8.571, 4.217, 10.771], [8.673, 8.107, 7.081], [3.147, 9.31, 7.837], [0.001, 7.248, 11.435], [5.943, 8.556, 12.215], [7.283, 9.113, 11.473], [3.262, 2.797, 5.573], [2.335, 5.307, 8.683], [7.347, 8.189, 10.127], [7.215, 0.205, 11.155], [6.779, 1.768, 11.27], [8.692, 8.91, 12.278], [0.245, 10.005, 6.173], [3.878, 2.701, 25.835], [5.042, 2.744, 22.253], [8.638, 0.533, 16.31], [1.437, 2.7, 25.895], [8.79, 0.924, 21.761], [2.586, 4.45, 25.47], [9.086, 7.949, 23.881], [0.747, 9.631, 20.345], [10.498, 6.199, 24.371], [9.127, 9.705, 25.831], [2.506, 6.195, 22.088], [10.084, 4.368, 20.087], [5.023, 6.312, 22.206], [2.53, 2.588, 21.81], [7.591, 1.191, 19.953], [9.126, 2.704, 25.834], [6.685, 2.702, 25.888], [2.585, 0.949, 25.469], [6.366, 0.952, 24.07], [7.651, 6.142, 22.012], [7.832, 4.451, 25.462], [3.552, 4.425, 21.784], [1.437, 9.698, 25.894], [10.5, 2.701, 24.365], [9.089, 0.958, 23.877], [0.969, 2.779, 20.587], [3.89, 0.922, 21.749], [10.246, 9.608, 22.174], [6.684, 8.274, 15.995], [4.974, 4.477, 20.375], [2.585, 7.948, 25.471], [1.358, 9.987, 18.333], [1.058, 6.257, 20.64], [5.248, 6.202, 24.361], [6.362, 4.452, 24.071], [7.833, 7.951, 25.463], [2.041, 8.025, 20.526], [6.13, 2.762, 20.464], [3.838, 0.952, 23.883], [2.328, 10.422, 21.168], [6.686, 6.202, 25.887], [3.879, 9.704, 25.841], [8.649, 8.042, 21.789], [3.837, 7.956, 23.884], [3.707, 7.923, 21.723], [7.835, 0.952, 25.461], [1.114, 0.951, 24.079], [0.001, 9.699, 24.364], [10.23, 6.111, 22.178], [8.807, 4.456, 21.783], [1.385, 6.447, 18.457], [5.248, 2.701, 24.362], [10.003, 7.884, 20.176], [1.608, 2.265, 18.656], [10.238, 2.831, 22.231], [1.112, 4.452, 24.084], [1.439, 6.199, 25.902], [3.881, 6.202, 25.838], [10.321, 1.023, 20.354], [6.686, 9.702, 25.889], [8.943, 9.769, 18.613], [2.086, 4.521, 20.306], [9.083, 4.458, 23.878], [3.835, 4.456, 23.881], [9.127, 6.201, 25.842], [7.684, 2.727, 21.885], [1.114, 7.946, 24.082], [8.927, 4.515, 18.321], [5.247, 9.702, 24.365], [6.23, 6.174, 20.511], [6.596, 2.423, 15.61], [6.364, 7.953, 24.072], [8.028, 0.687, 18.22], [1.969, 0.942, 17.542], [5.508, 3.194, 18.084], [4.154, 8.256, 17.332], [6.472, 0.311, 17.751], [5.763, 4.556, 17.069], [1.208, 1.193, 16.072], [7.469, 4.704, 16.79], [4.487, 7.285, 14.676], [7.733, 9.768, 21.889], [7.752, 0.888, 13.631], [8.794, 7.596, 19.109], [8.629, 2.404, 18.019], [8.045, 1.704, 15.075], [4.866, 1.322, 20.108], [7.496, 4.508, 19.903], [4.765, 9.62, 22.234], [1.47, 5.413, 17.063], [9.189, 2.908, 14.794], [1.464, 6.327, 15.661], [5.024, 8.475, 15.744], [0.114, 4.282, 17.1], [4.686, 7.502, 19.974], [7.515, 7.667, 19.999], [4.717, 9.991, 15.078], [4.963, 4.599, 15.616], [2.907, 4.533, 17.154], [3.614, 0.85, 17.285], [5.433, 6.005, 18.098], [9.024, 6.411, 18.204], [4.624, 7.371, 18.455]]}, "structure_after_r2SCAN": {"cell_angstrom": [10.5, 10.5, 31.0], "elements": "O O O O O Si Si O O O O O O O Si O O Si O O O Si Si Si Si O O Si O O O Si O Si O O O O O O O Si O O O Si O Si O O Si Si O O Si O Si O O Si Si O O O Si O Si O O Si O Si O O O O Hf Hf O Hf Hf O O O O O O O O Hf O O Hf Hf O Hf O Hf Hf O O O Hf O Hf Hf O Hf O Hf O O O O Hf O Hf Hf O Hf O Hf O Hf O O O O O O O O O O O O O O O Hf Hf Hf O O Tc Tc O O O Tc O O O O O Be O Tc O O O Tc O O Tc O O O O O O O O O Be", "tags": "0001000011000001111000010111010011111001001001101011111011010011100111102112122122111112222121222111112112221121221212221112111222121122212121121111111111111111111111111111111", "positions_angstrom": [[8.595, 2.858, 5.098], [7.49, 2.323, 7.409], [4.572, 2.184, 7.693], [4.376, 6.356, 11.961], [8.938, 7.068, 8.35], [7.246, 3.088, 6.0], [4.482, 1.883, 6.104], [7.182, 4.684, 6.282], [7.823, 3.037, 11.595], [4.922, 0.036, 9.228], [0.291, 10.341, 7.763], [3.583, 8.041, 5.647], [9.866, 8.601, 6.057], [5.073, 6.066, 6.211], [10.054, 2.414, 5.701], [9.99, 4.634, 11.433], [1.881, 5.57, 11.95], [4.884, 1.652, 9.164], [3.74, 2.144, 10.197], [5.875, 2.416, 5.42], [7.478, 7.368, 6.248], [3.532, 6.531, 6.251], [8.811, 2.454, 8.331], [4.507, 7.96, 11.706], [6.568, 6.095, 6.785], [8.802, 3.755, 9.249], [2.491, 10.034, 10.263], [3.903, 2.182, 11.815], [2.935, 6.519, 7.771], [3.4, 4.962, 9.875], [10.207, 0.818, 5.363], [3.209, 9.513, 6.234], [3.659, 3.729, 12.248], [10.153, 8.823, 11.559], [0.84, 9.684, 12.286], [2.883, 1.036, 12.407], [9.016, 1.153, 9.254], [2.65, 5.409, 5.437], [6.499, 6.269, 8.406], [6.295, 2.17, 9.761], [4.184, 0.282, 5.859], [2.167, 3.931, 5.978], [0.974, 5.718, 9.476], [8.343, 9.506, 7.876], [10.048, 2.59, 7.311], [7.674, 6.804, 9.4], [5.452, 1.852, 12.222], [9.527, 10.202, 8.773], [7.823, 5.685, 10.572], [0.786, 3.398, 5.275], [3.374, 5.147, 11.502], [2.38, 10.056, 11.888], [9.981, 9.394, 10.064], [4.292, 8.173, 10.09], [0.562, 5.8, 11.057], [2.064, 4.099, 7.612], [3.698, 9.48, 9.328], [3.355, 8.865, 12.436], [1.741, 9.798, 5.639], [8.567, 4.242, 10.761], [8.673, 8.107, 7.081], [3.147, 9.31, 7.837], [0.013, 7.261, 11.427], [5.945, 8.556, 12.214], [7.292, 9.121, 11.488], [3.262, 2.797, 5.573], [2.335, 5.307, 8.683], [7.349, 8.218, 10.126], [7.246, 0.238, 11.288], [6.779, 1.797, 11.272], [8.699, 8.891, 12.294], [0.245, 10.005, 6.173], [4.002, 3.05, 26.098], [5.184, 3.073, 22.501], [8.939, 0.834, 16.628], [1.56, 3.049, 26.158], [8.855, 1.257, 22.03], [2.709, 4.798, 25.732], [9.21, 8.298, 24.144], [0.796, 10.087, 20.536], [10.621, 6.548, 24.634], [9.25, 10.053, 26.094], [2.683, 6.582, 22.345], [10.24, 4.61, 20.368], [5.206, 6.624, 22.472], [2.666, 3.053, 22.29], [7.615, 1.46, 20.186], [9.25, 3.052, 26.096], [6.808, 3.05, 26.151], [2.708, 1.298, 25.731], [6.489, 1.301, 24.333], [7.822, 6.459, 22.266], [7.955, 4.8, 25.725], [3.702, 4.802, 22.046], [1.56, 10.046, 26.157], [10.623, 3.05, 24.628], [9.212, 1.306, 24.14], [1.192, 2.968, 20.926], [3.928, 1.373, 21.982], [10.372, 10.01, 22.417], [6.865, 8.615, 16.159], [5.118, 4.818, 20.612], [2.709, 8.297, 25.734], [1.407, 10.345, 18.523], [1.246, 6.68, 20.953], [5.371, 6.55, 24.624], [6.485, 4.801, 24.334], [7.956, 8.299, 25.726], [2.169, 8.629, 21.047], [6.252, 3.1, 20.686], [3.962, 1.301, 24.146], [2.191, 11.443, 21.072], [6.809, 6.551, 26.149], [4.002, 10.053, 26.103], [8.802, 8.366, 22.042], [3.96, 8.304, 24.147], [3.923, 8.242, 21.99], [7.958, 1.301, 25.723], [1.237, 1.299, 24.342], [0.124, 10.048, 24.627], [10.389, 6.466, 22.434], [8.975, 4.76, 22.017], [1.701, 6.958, 18.838], [5.371, 3.05, 24.625], [10.18, 8.237, 20.43], [1.673, 2.65, 18.862], [10.376, 3.119, 22.507], [1.235, 4.801, 24.346], [1.562, 6.548, 26.164], [4.005, 6.55, 26.1], [10.24, 1.397, 20.546], [6.81, 10.051, 26.152], [9.058, 10.063, 18.903], [2.18, 4.851, 20.647], [9.206, 4.806, 24.141], [3.958, 4.804, 24.144], [9.25, 6.549, 26.105], [7.806, 3.066, 22.121], [1.237, 8.294, 24.345], [9.198, 4.804, 18.604], [5.371, 10.051, 24.628], [6.416, 6.483, 20.75], [6.949, 2.586, 15.598], [6.487, 8.301, 24.335], [8.185, 1.001, 18.481], [2.087, 1.31, 17.792], [5.797, 3.525, 18.344], [4.373, 8.543, 17.554], [6.668, 0.663, 17.885], [6.024, 4.918, 17.371], [1.438, 1.573, 16.277], [7.709, 4.984, 17.025], [4.651, 7.607, 14.88], [7.834, 10.068, 22.178], [8.549, 1.196, 13.81], [8.973, 7.905, 19.38], [8.773, 2.723, 18.308], [8.507, 1.994, 15.289], [4.923, 1.719, 20.35], [7.672, 4.834, 20.149], [4.714, 10.037, 22.451], [1.876, 5.834, 17.507], [9.593, 3.288, 15.291], [1.98, 6.664, 16.069], [5.198, 8.795, 15.939], [0.494, 4.749, 17.485], [4.846, 7.818, 20.221], [7.686, 7.992, 20.258], [4.84, 10.314, 15.317], [5.204, 4.905, 15.934], [3.3, 4.955, 17.74], [3.741, 1.183, 17.641], [5.774, 6.388, 18.397], [9.224, 6.699, 18.515], [4.887, 7.73, 18.7]]}, "run_times": ["melt and quench of 2 cells with the learned potential PET-MAD, 64 runs (175 atoms): 2,237 to 7,540 s each on 4 vCPUs (AMD EPYC, Intel Xeon).", "r²SCAN relaxation, 126 runs (175 atoms): 213 to 1,659 s each on 16 vCPUs (AMD EPYC, Intel Xeon).", "HSE06 single point, 3 runs (175 atoms): 982 to 1,616 s each on 16 vCPUs (AMD EPYC, Intel Xeon)."]}